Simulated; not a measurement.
{"formula": "Li5Ce3S8", "space_group": "R-3m", "property": "electric field gradients and quadrupole couplings", "method": {"name": "r²SCAN", "program": "dft", "known_error": "In our tests on 74 crystals, none a known magnet or with a U, 83 quadrupole couplings lay typically 10% from the measured ones, but small ones can be far off, and in four salts with nearly degenerate d orbitals Fe's Mössbauer splittings were mostly 1.6 to 3 times too large."}, "notes": ["The gradients are for atoms at rest. Vzz is the tensor's principal value of largest size. A coupling is the size of eQVzz/h, for the isotope's tabulated quadrupole moment Q (Stone, IAEA, INDC(NDS)-0833, 2021). A site's number counts its element's sites in the structure's order.", "Spin–orbit coupling is left out, which can move the gradients at and beside Ce. In our tests it moved some heavy elements' by next to nothing, and Bi's in Bi₂Se₃ by over half.", "The gradients are those of the magnetic state, whose order, uneven filling of the orbitals or slight distortion can give a site a gradient or an asymmetry that the structure's symmetry forbids. Where it makes a site's atoms differ, the largest is given. An NQR line leaves out the hyperfine field of that order, which would split it.", "The remaining notes are on the crystal's structure and ground state.", "r²SCAN leaves the 4f electron of trivalent Ce at the Fermi level, which can make an insulator a metal. A partly filled 4f shell has several states in r²SCAN, and a calculation can end in one that is up to 0.1 eV per atom above the lowest.", "r²SCAN can give a metal moments that are too large, or that the real one lacks, and can choose the wrong order."], "caution": "Some of these results are doubtful; see the notes after them.", "values": {"sites": {"Li1": {"Vzz_1e21_V_per_m2": 0.02}, "Li2": {"Vzz_1e21_V_per_m2": 0.01}, "Li3": {"Vzz_1e21_V_per_m2": 0.03}, "Ce": {"Vzz_1e21_V_per_m2": null}, "S1": {"Vzz_1e21_V_per_m2": -0.12, "asymmetry": 0.0, "isotope": "33S", "quadrupole_coupling_size_MHz": 0.196, "highest_NQR_line_MHz": 0.098}, "S2": {"Vzz_1e21_V_per_m2": 0.53, "asymmetry": 0.42, "isotope": "33S", "quadrupole_coupling_size_MHz": 0.887, "highest_NQR_line_MHz": 0.456}}}, "structure": {"cell": {"a": 7.926, "c": 18.348}, "sites": [["Li", "3a", 0, 0, 0], ["Li", "3b", 0, 0, 0.5], ["Li", "9d", 0.5, 0, 0.5], ["Ce", "9e", 0.5, 0, 0], ["S", "6c", 0, 0, 0.2463], ["S", "18h", 0.1647, 0.8353, 0.5842]], "relaxed_in": "r²SCAN", "starting_structure": "a calculated one from the Alexandria database"}, "ground_state": {"method": "r²SCAN", "program": "dft", "energy_above_hull_meV_per_atom": 39, "magnetic_order": "ferromagnetic", "kind_of_order_is_decided_in_this_method": false}, "notes_on_the_results": {"notes": ["In 10²¹ V/m², Vzz comes out as +7.62 (asymmetry 0.07) at Ce. That isn't given as a value, since the f shell may be partly filled, and this calculation can't be relied on for which of its orbitals are filled.", "At S1 and S2, a coarser mesh of k-points may change the gradient by up to a quarter, or by 0.04 × 10²¹ V/m² where it is small.", "At Li1 the asymmetry comes out as 0.00, with Vzz along c, and 7Li's coupling and highest NQR line as 0.015 and 0.007 MHz. Only Vzz is given as a value, and it shows only that the gradient is near zero, since in a metal so small a one may be mostly the k-mesh's noise.", "At Li2 the asymmetry comes out as 0.00, with Vzz along c, and 7Li's coupling and highest NQR line as 0.013 and 0.006 MHz. Only Vzz is given as a value, and it shows only that the gradient is near zero, since in a metal so small a one may be mostly the k-mesh's noise.", "At Li3 the asymmetry comes out as 0.16, with Vzz at 28° to its shortest bond (to S), and 7Li's coupling and highest NQR line as 0.031 and 0.015 MHz. Only Vzz is given as a value, and it shows only that the gradient is near zero, since in a metal so small a one may be mostly the k-mesh's noise.", "The remaining notes are on the crystal's structure and ground state.", "The magnetic order is undecided, since the lowest states are too close to rank with confidence."]}, "run_times": {"this_property": ["r²SCAN single point with electric field gradients, 2 runs (16 atoms, spin-polarised): 78 s (7×7×7 k-mesh) and 2.0 min (676 k-points) on 16 vCPUs (Intel Xeon)."]}}